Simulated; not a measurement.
{"formula": "(NH4)2H2P2O6", "space_group": "Pccn", "property": "refractive index and optical absorption", "method": {"name": "r²SCAN+rVV10 by independent particles, moved to HSE06's gap, without excitons, local fields, phonons or spin–orbit coupling", "program": "dft", "known_error": "In our tests on three crystals of molecules or rare-gas atoms the refractive index was 6 to 9% too high, partly because their relaxed cells are denser than the measured ones."}, "notes": ["The onsets rest on HSE06's gap, which is too narrow in such crystals, and leave out excitons, which lower a real edge and so take back much of that error, or reverse it. In our two tests, that gap lay 0.3 and 0.4 eV above the measured edge of absorption.", "The remaining notes are on the crystal's structure and ground state.", "In a crystal of molecules, the gap in r²SCAN+rVV10 was typically 35 to 45% narrower than by G₀W₀ in our tests."], "values": {"refractive_index_at_long_wavelengths": 1.55, "electronic_permittivity": 2.39, "refractive_index_at_589_nm": 1.56, "refractive_index_at_589_nm_by_polarisation": {"along a": 1.55, "along b": 1.56, "along c": 1.56}, "birefringence_at_long_wavelengths": 0.013, "birefringence_at_589_nm": 0.011, "abbe_number": 64, "onset_of_direct_absorption_at_1_per_μm_eV": 7.15, "onset_above_band_gap_eV": 0.37, "onset_of_direct_absorption_at_10_per_μm_eV": 7.56, "direct_absorption_at_589_nm_per_μm": 0, "efficiency_of_an_ideal_solar_cell_0.5_μm_thick_by_direct_absorption_percent": 0.0}, "structure": {"cell": {"a": 7.058, "b": 11.42, "c": 9.263}, "sites": [["N", "8e", 0.2334, 0.0165, 0.0784], ["H", "8e", 0.016, 0.7336, 0.0998], ["H", "8e", 0.1429, 0.0853, 0.0543], ["H", "8e", 0.1412, 0.0502, 0.6214], ["H", "8e", 0.1697, 0.5361, 0.6554], ["H", "8e", 0.235, 0.5314, -0.0117], ["P", "8e", 0.0969, 0.7391, 0.8265], ["O", "8e", 0.0141, 0.6892, 0.196], ["O", "8e", 0.0233, 0.7008, 0.4617], ["O", "8e", 0.0627, 0.6085, 0.8143]], "relaxed_in": "r²SCAN+rVV10", "starting_structure": "a measured one from the Crystallography Open Database"}, "ground_state": {"method": "r²SCAN+rVV10", "program": "dft", "energy_above_hull_meV_per_atom": 23, "magnetic_order": "none"}, "notes_on_the_results": {"notes": ["Every transition is moved up by 1.10 eV, which makes the least direct gap 6.88 eV, as in HSE06. The band gap in HSE06 is 6.78 eV, and without phonons nothing is absorbed between the two.", "The transition across r²SCAN+rVV10's least direct gap, at Γ, is forbidden or nearly so: its Kane energy 2|p|²/m is under 0.01 eV. The first transition at that point whose mean Kane energy is 1 eV or more lies 1.22 eV higher.", "Some polarisation reaches 1 per μm at 7.13 eV, and at 7.34 eV all of them do, a spread of 0.21 eV. By axis, it is first reached at 7.13 eV along a, 7.29 eV along b and 7.34 eV along c.", "Up to 14 eV, the mean ε₂, smoothed by 0.1 eV, has peaks of 0.92 at 7.7 eV, 2.4 at 9.2 eV, 2.4 at 12.0 eV and 2.3 at 12.8 eV."]}, "run_times": {"this_property": ["HSE06 single point with band energies (80 atoms, 8 k-points, bands at 4 k-points): 35 s on 32 vCPUs (Intel Xeon).", "r²SCAN+rVV10 single point with independent-particle optics (80 atoms, 24 k-points, 12-point k-mesh for the optics, 329 bands, k·p interpolation between the k-points): 81 s on 16 vCPUs (AMD EPYC).", "r²SCAN+rVV10 single point with independent-particle optics (80 atoms, 24 k-points, 1 k-point for the optics, 136 empty bands): 38 s on 16 vCPUs (Intel Xeon).", "Together these used 50 vCPU-minutes."]}}